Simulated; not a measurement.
{"film": "CuAl2", "face": "θ-CuAl₂(001)", "precursor": "[Cu(iPr-amd)]2", "co_reactants": ["AlH(CH3)2"], "abbreviations": {"HiPr-amd": "N,N'-diisopropylacetamidine, C8H18N2", "iPr-amd": "N,N'-diisopropylacetamidinate, C8H17N2"}, "about": "A calculated cycle of thermal atomic layer deposition (ALD), in growth on one face of the film itself, so it says nothing of nucleation on another material. Its values are calculated, and use a measurement only where they say so. The precursor and the process may never have been tried, and volatility wasn't calculated. * marks an adsorbed species, (g) a gas and (s) a solid. Formulas show which atoms are joined, and no multiple bonds.", "caveat": "In rev-vdW-DF2's tests of this slab with Cl, CO and an adatom, a finer k-mesh than the energies' moved an energy of adsorption by up to 0.07 eV (5.8%), a wider cell (where the site was the same) by 0.02 eV (1.8%), and more held layers by 0.10 eV (8.0%), where the percentages are of those energies' mean size. The film is taken to be this form of the crystal, though it may grow in another, or be amorphous.", "series": ["Thermal ALD on θ-CuAl₂(001) with AlH(CH3)2, in which the metal's precursor changes", "Thermal ALD on θ-CuAl₂(001) from [Cu(iPr-amd)]2, in which the co-reactant changes", "Thermal ALD from [Cu(iPr-amd)]2 and AlH(CH3)2, in which the film or its face changes"], "conditions": "[Cu(iPr-amd)]2 at 10 Pa for 2 s, then AlH(CH3)2 at 100 Pa for 10 s, each followed by 5 s in vacuum. Single Cu(iPr-amd) units are in equilibrium with larger molecules, which are taken to land as such units with no barrier. Single AlH(CH3)2 units are in equilibrium with larger molecules, which are taken to land as such units with no barrier.", "method": {"slab": "The slab was cut from the crystal at rev-vdW-DF2's lattice (a = 6.044, c = 4.870 Å), and is 7.1 Å thick, with its lowest 55% of atoms held and Al outermost. In rev-vdW-DF2 it had the lowest surface energy of 29 endings of 9 low-index faces that aren't polar, each in its smallest cell, at chemical potentials midway between those of the film's equilibria with its two neighbouring solids.", "dft": "Plane-wave PAW DFT in our DFT code. Each adsorbed fragment and each step was calculated alone on a slab about 11 to 14 Å wide. Learned potentials proposed poses and paths, and rev-vdW-DF2 gave the structures and the adsorbates' harmonic vibrations. r²SCAN+rVV10, optB88-vdW and RPBE are single points on those. optB88-vdW is close kin to rev-vdW-DF2, so their agreement shows little. RPBE has no dispersion, and can leave a molecule unbound on those structures, which acts as a false barrier to its landing, so its kinetics means little for bulky precursors.", "network": "The steps were listed by rule: the loss of each ligand, the scissions of small fragments, chosen transfers of H and of ligands, and the ways to volatile products. A step outside that list may be faster. A metal complex or silane that any of our cycles doses is taken only in the pose in which it lands, even where a step makes it on the face. Some have a form that is lower by 0.2 to about 2 eV, so such a step can be far too slow. A larger ligand breaks down only by the one or two routes that a rough search with the learned potential PET-MAD found easiest, and takes H in one order. That choice matters: for one Ru precursor, adding other cycles' carbon fragments cut the growth 7 to 600 times, and the precursor's own deposition thousands of times. The co-reactant by itself runs on all this cycle's steps, which depend on the precursor's ligands, so its own deposit, and whether growth counts as self-limited, can differ greatly between cycles on one face.", "rates": "Harmonic transition-state theory, on the adsorbates' own modes less a saddle's lowest, with those under 50 cm⁻¹ raised to that, and ideal gases with their full entropy. There's no tunnelling, and equivalent paths count once. Diffusion and a molecule's landing in its adsorbed state are assumed to have no barrier. An atom joins or leaves a solid, with no barrier, as a bare adatom. On a flat face a lone one usually lies well above the solid, so the last ligand may leave more easily at a real step or island. A metal atom can also do so with one of the face's O, as at a kink, and in a further run with one halogen. Either can give etching, which may or may not be real. Where DFT's layers of a compound film's own elements, or of Al or Zn, gather into islands, atoms also pass straight between those and the solids, which can speed etching as well as growth, though a step's values are a lone adatom's. Other atoms first have to leave theirs.", "simulation": "Our own mean-field rate equations, with 15 sites a nm² and nothing fitted to measurements, ran from the clean face for up to 100 cycles. Residues can go on building up for thousands, so even a growth that isn't marked as still changing may later fall, or stop. By-products never return, one with a metal, Si or B but no C or H leaves no faster than its vapour pressure in that functional allows (where it isn't also a reactant, and the calculated solids and 100 Pa of O2 can make it up; RPBE's is often many powers of ten above the others', and can give false etching), and the face keeps its structure. In a cycle, residues stay on top and block the face, and a solid that their chemical potentials favour is only noted. The precursor was also run by itself, on the steps that all its cycles on this face share, and once more with its metal's carbides, nitrides, oxides and phosphides free to grow and one atomic layer of the film within reach. Any carbon of its own can also become graphite, with no barrier, in a third such run, and in no other. In those three its own O, and its N except on a nitride, are crowded as its other fragments are. No other solid has a surface of its own, so the model can miss the growth of an oxide that ends a real window. The cycles ended sooner only where they repeated exactly, or were very slow to integrate. Any others are marked as still changing if their deposit varied by over 5% plus 0.005 atoms a nm² in the last 30, unless they swing. A swing's mean can depend on the time steps. The metal and each calculated compound of the film's two elements can grow, with no barrier to nucleation or to mixing, though a bare metal atom reaches a compound only through its pure solid, and one atomic layer of the earlier film can react in each cycle, or in the whole of a reactant's run by itself. Many windows rest on that depth. Bare foreign adatoms that are under 1e-20 a site name no solid, unless the face also holds islands of them, or bare carbon chains.", "crowding": "A fragment's binding weakens as in DFT's layers of it, or of one with the same two or more atoms other than H, and steeply beyond the densest, which a small cell can make too sharp for a large ligand. Any other, and NH3, is raised by the layer's spreading pressure times its van der Waals footprint, and if it's volatile by at most its binding. Any attraction in DFT's layers is left out, unless single atoms gather into islands. A gas with a calculated vapour pressure counts as volatile above 1e-4 Pa, a sharp switch that can itself start or stop the growth. Only this cycle's own layers lend their curves, so another cycle on this face may crowd the same fragment differently. A molecule that may lie on top of the layer takes almost no room, so one that evaporates slowly can pile up past a layer. A metal complex's saddle is raised as its reactants are, and any other by the mean of its two sides. There are no hydrogen bonds between unlike species, so NH3 and H2O are hindered too much. In 5678 of our rev-vdW-DF2 calculations of a fragment or a saddle in a layer of another, made after this rule was chosen, the mean rise was 0.52 eV, and 0.80 eV by this rule, whose mean error was 0.50 eV (77% of the rises' mean size). 40% of those layers were of O, CO, Cl or F, and 75% on pure metals. A full layer can jam, since a step's products need their whole size in it, which can give a false lack of growth. Growth can be very sensitive to those sizes: making one residue 7% smaller cut one cycle's a hundredfold, and giving fragments that differ only in H their own sizes, in place of one, moved some onsets by over 200 K, in several functionals alike. The model also assumes that H crowds only H, that bare metal atoms crowd only each other, that a co-reactant's own O, N, halogen, Si, B, Al or Zn species crowd only each other (but for O beside a halide or oxide precursor), and that all the rest crowd each other. In DFT's layers those groups do crowd each other. The assumption stands in for a real layer's defects and for reactions on top of it, so the groups' amounts can add up to more than a real face holds. One further run has a single group. Where a layer was calculated in two cells, and its lone fragment binds more strongly in the wider one than in the narrower, that gain is left out, as is any smaller repulsion."}, "checks_against_measurements": ["This model missed our pass mark against published processes (70% of each outcome right, and temperatures within 50 K, better than guessing their median and 75% in order). So did an earlier version, whose cases guided its changes. It ran at its own doses, on flat faces, and is fitted to no case, but wasn't built blind to any. Growth counted, self-limited or not, at any temperature that the paper tried, unless one foreign solid stayed favoured. The figures are rev-vdW-DF2's. Its new cases are too few for a pass. Of 6 processes that grew the metal, it grew it in 3, but all of those are just old cases with one more dose. In 6 that grew an oxide or a nitride, it grew no metal, but nothing else either. For 7 precursors, its temperatures of decomposition were a mean 219 K from the published ones (42% of the absolute temperature; +162 K with its sign), or 120 K (23%; +40 K) if their carbon can become graphite, against 85 K for guessing their median. Many of the published ones are only upper bounds, and one is disputed. On the old cases, which are no test of the changes, it grew the metal in 19 of the 24 that did (RPBE in 4, and rev-vdW-DF2 in 2 if every adsorbate crowds every other), and wrongly in 3 of the 11 that didn't. It was off by 78 K (16%; +58 K) in 18 lowest reported temperatures of growth, against 47 K for guessing, and by 267 K (50%; +255 K) in 8 of decomposition, or 126 K (24%; +37 K) with graphite, against 86 K. Temperatures outside 50 to 650 °C count as those ends, and without graphite 9 of the 15 precursors didn't decompose below 650 °C. Most of the processes that grew the metal burn the ligands of Ru, Rh or Ir, and none confirms the model's growth from a chloride, or of a silicide or an aluminide.", "Against the tabulated enthalpies of 26 whole reactions of 12 precursors (halides, carbonyls and RuO₄), for each molecule of precursor, the mean absolute error was 1.57 eV (47% of the mean size) in rev-vdW-DF2, 1.59 (47%) in r²SCAN+rVV10, 1.94 (57%) in optB88-vdW and 1.76 (52%) in RPBE. Every one was too far uphill in every method, so the methods' spread doesn't show this error. VASP repeated three of them in all but RPBE, and was a further 0.05 to 0.36 eV uphill (2% to 13% of the error). In rev-vdW-DF2, 93 differences between them of over 0.3 eV (5.1 on average) were 15% off, and 95% had the right sign. So rev-vdW-DF2 missed our pass mark (0.5 eV and 15%). For 3 that burn two precursors' ligands, the mean absolute error was 5.53 eV (8.9% of the mean size) in rev-vdW-DF2, 4.46 (7.1%) in r²SCAN+rVV10, 5.67 (9.1%) in optB88-vdW and 4.88 (7.8%) in RPBE. So rev-vdW-DF2 missed our pass mark (the same).", "Against 15 barriers of small molecules on Ru, Rh, Ir and NiAl, derived from measurements (three are those of functionals that match molecular beams, one of them RPBE), the mean absolute error was 0.41 eV (46% of the mean size) in rev-vdW-DF2, 0.50 (55%) in r²SCAN+rVV10, 0.35 (39%) in optB88-vdW and 0.16 (18%) in RPBE. On average rev-vdW-DF2 put the 7 from the gas 0.56 eV (77%) too low, the 5 splittings on the surface 0.29 eV (31%) too low and the 3 recombinations 0.28 eV (22%) too high. In rev-vdW-DF2, 29 differences between them of over 0.2 eV (0.87 on average) were 58% off, and 86% had the right sign. So rev-vdW-DF2 missed our pass mark (0.2 eV and 25%, with differences under 50% off and 85% right in sign). RPBE met it. Trends between faces are barely tested. No measured case had a halogen, a precursor or a large ligand, or was on Mo or a silicide.", "Against 9 binding energies of H, O and small molecules on Ru, Rh and Ir, derived from measurements, the mean absolute error was 0.33 eV (29% of the mean size) in rev-vdW-DF2, 0.49 (43%) in r²SCAN+rVV10, 0.33 (29%) in optB88-vdW and 0.29 (25%) in RPBE. In rev-vdW-DF2, all of them were too strong. RPBE's error is mostly that of NH₃ and two alkanes, which it binds too weakly or not at all. In rev-vdW-DF2, 7 differences between them of over 0.2 eV (0.61 on average) were 25% off, and 100% had the right sign. So rev-vdW-DF2 missed our pass mark (0.2 eV and 25%, with differences under 50% off and 85% right in sign). Trends between faces are barely tested. No measured case had a halogen, a precursor or a large ligand, or was on Mo or a compound."], "this_network": {"fragments": 80, "steps": {"with a saddle": 116, "with no saddle on their lowest proposed path": 1}, "layers": 15}, "how_steps_are_given": "Each functional's list is the reaction energy and the barrier (electronic, in eV), and log10 of the rate constant per second at 200, 300 and 400 °C. All are for the bare face, and count from reactants that lie apart, so crowding changes them. A rate is the constant times each reactant's coverage, and a landing's is for one site at its dose's pressure. The bonds and the prefactor are rev-vdW-DF2's, and the prefactor goes with the electronic barrier at 300 °C. The lists of fastest steps rank only scissions, chosen transfers and desorption, and not additions or most other reverse steps, which may be faster.", "cycle": {"simulation": "rev-vdW-DF2's at 50 °C", "outcome": "growth, off the film's composition, with solid AlN favoured; the co-reactant by itself, from the clean face, goes on depositing its own metal", "its last cycle's balance for each Cu atom, to two figures, without traces but with side reactions, which an endless supply of gas can make huge": "0.5 [Cu(iPr-amd)]2(g) + 73 [AlH(CH3)2]2(g) + 0.52 [AlH(CH3)2]3(g) → 0.029 Cu2Al3(s) + 0.92 CuAl2(s) + 47 Al(s) + 0.98 Al(iPr-amd)(CH3)2(g) + 98 Al(CH3)3(g) + 74 H2(g)", "route": "One closed route along that cycle's net flows, for one unit of CuAl2. Others run beside it, so its net reaction needn't be the balance.", "net": {"reaction": "1/2 [Cu(iPr-amd)]2(g) + 7/2 [AlH(CH3)2]2(g) → CuAl2(s) + Al(iPr-amd)(CH3)2(g) + 4 Al(CH3)3(g) + 7/2 H2(g)", "electronic energy, and free energy at 200, 300 and 400 °C with each gas at 1 bar, in eV": {"rev-vdW-DF2": [-0.29, -3.58, -4.21, -4.84], "r²SCAN+rVV10": [-0.13, -3.42, -4.05, -4.68], "optB88-vdW": [0.14, -3.15, -3.78, -4.42], "RPBE": [-0.49, -3.78, -4.41, -5.04]}, "agreement": "The functionals agree on the sign at 300 °C, where they differ by up to 0.63 eV, or 15% of its mean size.", "by_other_methods": {"about": "Enthalpy at 298 K, partly from measurement. The gases and the solid's free atoms are in each method, in Gaussians, with rev-vdW-DF2's vibrations. The atoms condense by their elements' measured enthalpies of sublimation (CRC Handbook, 2000), and a compound forms from its elements in rev-vdW-DF2. It has no spin–orbit coupling, whose lowering of a heavy atom would put deposition further downhill. No rate or simulation uses it. Against the tabulated enthalpies of 12 reductions of gaseous halides and oxides by H₂, the mean absolute error was 0.46 eV (20% of the mean size) in ωB97M-V, 0.55 (23%) in ωB97M(2) and 0.35 (15%) in CCSD(T). So ωB97M-V missed our pass mark (0.5 eV and 15%). On the 26 reactions by which the slabs' methods were checked, the mean absolute error was 0.72 eV (21% of the mean size) in ωB97M-V, 0.85 (25%) in ωB97M(2) and 0.32 (9.4%) in CCSD(T). On the 3 that burn ligands, the mean absolute error was 1.68 eV (2.7% of the mean size) in ωB97M-V, 1.68 (2.7%) in ωB97M(2) and 0.32 (2.1%) in CCSD(T) (on the 1 that gave a value). No scored case had Rh or Ir.", "enthalpy_at_25_°C_eV": {"ωB97M-V": -0.37, "ωB97M(2)": 0.05}}}, "doses": [{"dose": "[Cu(iPr-amd)]2", "sum": "1/2 [Cu(iPr-amd)]2(g) + 2 AlH(CH3)* + Al* → CuAl2(s) + Al(iPr-amd)(CH3)2(g) + H2(g)", "steps": [{"step": "[Cu(iPr-amd)]2(g) → 2 Cu(iPr-amd)*", "times": "1/2", "rev-vdW-DF2": [-4.23, 0.0, 3.6, 3.6, 3.5], "r²SCAN+rVV10": [-4.42, 0.0, 3.6, 3.6, 3.5], "optB88-vdW": [-4.39, 0.0, 3.6, 3.6, 3.5], "RPBE": [-2.21, 0.0, 3.6, 3.6, 3.5]}, {"step": "Cu(iPr-amd)* → Cu* + iPr-amd*", "rev-vdW-DF2": [-0.09, 0.62, 5.9, 7.0, 7.8], "r²SCAN+rVV10": [-0.16, 0.74, 4.6, 6.0, 6.9], "optB88-vdW": [-0.16, 0.57, 6.4, 7.4, 8.2], "RPBE": [0.02, 0.77, 4.2, 5.7, 6.7], "bonds_at_the_saddle": "Cu–N 2.91 Å", "log10_prefactor": 12.5}, {"step": "AlH(CH3)* → Al(CH3)* + H*", "times": "2", "rev-vdW-DF2": [0.34, 0.5, 8.5, 9.4, 10.1], "r²SCAN+rVV10": [0.33, 0.6, 7.5, 8.6, 9.3], "optB88-vdW": [0.43, 0.48, 8.7, 9.6, 10.2], "RPBE": [0.37, 0.44, 9.2, 10.0, 10.6], "bonds_at_the_saddle": "Al–H 3.47 Å", "log10_prefactor": 13.9}, {"step": "Al(CH3)* → Al* + CH3*", "times": "2", "rev-vdW-DF2": [-0.18, 0.32, 8.5, 9.1, 9.4], "r²SCAN+rVV10": [-0.04, 0.44, 7.2, 8.0, 8.5], "optB88-vdW": [-0.23, 0.31, 8.6, 9.1, 9.5], "RPBE": [-0.16, 0.45, 7.1, 7.9, 8.5], "bonds_at_the_saddle": "Al–C 2.38 Å", "log10_prefactor": 11.9}, {"step": "Al* + iPr-amd* → Al(iPr-amd)*", "note": "Its lowest proposed path had no saddle. Any further barrier is the height of a pose on that path over the lowest one.", "rev-vdW-DF2": [0.33, 4.9, 6.2, 7.1], "r²SCAN+rVV10": [0.2, 0.77, 4.3, 5.7, 6.7], "optB88-vdW": [0.37, 0.75, 4.5, 5.9, 6.8], "RPBE": [0.84, 0.92, 2.8, 4.4, 5.6], "log10_prefactor": 12.5}, {"step": "Al(iPr-amd)* + CH3* → Al(iPr-amd)(CH3)*", "rev-vdW-DF2": [-0.19, 0.51, 7.8, 8.9, 9.6], "r²SCAN+rVV10": [-0.36, 0.49, 8.0, 9.0, 9.7], "optB88-vdW": [-0.18, 0.53, 7.5, 8.7, 9.4], "RPBE": [0.02, 0.02, 11.9, 12.1, 12.2], "bonds_at_the_saddle": "Al–C 2.67 Å", "log10_prefactor": 13.4}, {"step": "Al(iPr-amd)(CH3)* + CH3* → Al(iPr-amd)(CH3)2*", "rev-vdW-DF2": [0.33, 0.65, 5.2, 6.5, 7.4], "r²SCAN+rVV10": [0.38, 0.75, 4.1, 5.6, 6.6], "optB88-vdW": [0.25, 0.66, 5.0, 6.4, 7.3], "RPBE": [0.47, 0.47, 6.8, 7.8, 8.4], "bonds_at_the_saddle": "Al–C 2.56 Å", "log10_prefactor": 12.2}, {"step": "Al(iPr-amd)(CH3)2* → Al(iPr-amd)(CH3)2(g)", "rev-vdW-DF2": [0.99, 0.99, 11.5, 13.1, 13.1], "r²SCAN+rVV10": [1.13, 1.13, 10.0, 12.1, 13.1], "optB88-vdW": [1.17, 1.17, 9.6, 11.7, 13.1], "RPBE": [-1.3, 0.0, 13.0, 13.1, 13.1], "log10_prefactor": 21.8}, {"step": "2 H* → H2*", "rev-vdW-DF2": [0.13, 0.76, 5.3, 6.6, 7.6], "r²SCAN+rVV10": [0.1, 0.66, 6.5, 7.6, 8.4], "optB88-vdW": [0.22, 0.9, 3.9, 5.5, 6.6], "RPBE": [0.07, 0.81, 4.8, 6.2, 7.2], "bonds_at_the_saddle": "H–H 1.10 Å", "log10_prefactor": 13.3}, {"step": "H2* → H2(g)", "rev-vdW-DF2": [0.05, 0.05, 11.3, 11.2, 11.2], "r²SCAN+rVV10": [0.05, 0.05, 11.3, 11.3, 11.2], "optB88-vdW": [0.06, 0.06, 11.2, 11.1, 11.1], "RPBE": [-0.01, 0.0, 12.0, 11.8, 11.6], "log10_prefactor": 11.7}, {"step": "Cu* → Cu(s)", "reaction_energy_eV": {"rev-vdW-DF2": -0.4, "r²SCAN+rVV10": -0.4, "optB88-vdW": -0.36, "RPBE": -0.32}}, {"step": "1/2 Cu(s) + Al* → 1/2 CuAl2(s)", "times": "2", "reaction_energy_eV": {"rev-vdW-DF2": -0.31, "r²SCAN+rVV10": -0.4, "optB88-vdW": -0.26, "RPBE": -0.27}}]}, {"dose": "AlH(CH3)2", "sum": "7/2 [AlH(CH3)2]2(g) → 4 Al(CH3)3(g) + 2 AlH(CH3)* + Al* + 5/2 H2(g)", "steps": [{"step": "[AlH(CH3)2]2(g) → 2 AlH(CH3)2*", "times": "7/2", "rev-vdW-DF2": [-1.52, 0.0, 4.8, 4.4, 2.9], "r²SCAN+rVV10": [-1.68, 0.0, 4.9, 4.8, 4.2], "optB88-vdW": [-1.56, 0.0, 4.8, 4.5, 3.1], "RPBE": [-0.58, 0.0, 4.7, 3.1, 1.5]}, {"step": "AlH(CH3)2* → Al(CH3)2* + H*", "times": "4", "rev-vdW-DF2": [0.43, 0.45, 8.0, 8.8, 9.4], "r²SCAN+rVV10": [0.43, 0.61, 7.0, 8.1, 8.9], "optB88-vdW": [0.48, 0.48, 7.5, 8.4, 9.1], "RPBE": [0.51, 0.51, 7.1, 8.1, 8.8], "bonds_at_the_saddle": "Al–H 2.59 Å", "log10_prefactor": 12.8}, {"step": "AlH(CH3)2* → AlH(CH3)* + CH3*", "times": "3", "rev-vdW-DF2": [-0.07, 0.17, 9.7, 10.0, 10.2], "r²SCAN+rVV10": [0.03, 0.1, 10.4, 10.6, 10.7], "optB88-vdW": [-0.15, 0.22, 9.1, 9.5, 9.8], "RPBE": [-0.19, 0.28, 8.5, 9.0, 9.4], "bonds_at_the_saddle": "Al–C 2.66 Å", "log10_prefactor": 11.5}, {"step": "AlH(CH3)* → Al(CH3)* + H*", "values": "as above"}, {"step": "Al(CH3)* → Al* + CH3*", "values": "as above"}, {"step": "Al(CH3)2* + CH3* → Al(CH3)3*", "times": "4", "rev-vdW-DF2": [0.06, 0.23, 9.2, 9.7, 10.0], "r²SCAN+rVV10": [0.05, 0.16, 10.0, 10.3, 10.5], "optB88-vdW": [0.02, 0.25, 9.0, 9.4, 9.8], "RPBE": [0.09, 0.38, 7.6, 8.3, 8.8], "bonds_at_the_saddle": "Al–C 2.66 Å", "log10_prefactor": 11.6}, {"step": "Al(CH3)3* → Al(CH3)3(g)", "times": "4", "rev-vdW-DF2": [0.98, 0.98, 7.4, 9.1, 10.2], "r²SCAN+rVV10": [1.14, 1.14, 5.8, 7.7, 9.1], "optB88-vdW": [1.03, 1.03, 6.9, 8.7, 9.9], "RPBE": [0.21, 0.21, 13.0, 13.1, 13.1], "log10_prefactor": 17.7}, {"step": "2 H* → H2*", "times": "5/2", "values": "as above"}, {"step": "H2* → H2(g)", "times": "5/2", "values": "as above"}]}]}, "competing_reactions": {"fastest_steps_of_each_reactant_and_ligand": {"Cu(iPr-amd)*": [{"step": "Cu(iPr-amd)* → Cu* + iPr-amd*", "values": "as above"}, {"step": "Cu(iPr-amd)* + H* → Cu* + HiPr-amd*", "note": "Its top is the highest of several saddles.", "rev-vdW-DF2": [0.07, 1.39, -1.6, 1.0, 2.8], "r²SCAN+rVV10": [-0.15, 1.38, -1.5, 1.0, 2.8], "optB88-vdW": [0.08, 1.51, -2.9, -0.1, 1.8], "RPBE": [0.6, 1.48, -2.5, 0.2, 2.1], "bonds_at_the_saddle": "Cu–N 2.03 Å, N–H 1.39 Å", "log10_prefactor": 13.2}, {"step": "Cu(iPr-amd)* → Cu(CH3CH(CH2)NC(CH3)NCH(CH3)CH3)* + H*", "rev-vdW-DF2": [0.21, 1.45, -1.5, 0.9, 2.6], "r²SCAN+rVV10": [0.29, 1.47, -1.6, 0.8, 2.5], "optB88-vdW": [0.12, 1.51, -2.1, 0.4, 2.2], "RPBE": [0.29, 1.59, -3.0, -0.3, 1.5], "bonds_at_the_saddle": "C–H 1.51 Å", "log10_prefactor": 13.7}, {"step": "Cu(iPr-amd)* → Cu(iPr-amd)(g)", "rev-vdW-DF2": [4.31, 4.31, -25.3, -17.5, -12.0], "r²SCAN+rVV10": [4.68, 4.68, -29.1, -20.6, -14.7], "optB88-vdW": [4.43, 4.43, -26.5, -18.5, -12.9], "RPBE": [2.87, 2.87, -9.9, -4.8, -1.2], "log10_prefactor": 20.5}], "AlH(CH3)2*": [{"step": "AlH(CH3)2* → AlH(CH3)* + CH3*", "values": "as above"}, {"step": "AlH(CH3)2* → Al(CH3)2* + H*", "values": "as above"}, {"step": "AlH(CH3)2* → AlH(CH3)2(g)", "rev-vdW-DF2": [1.53, 1.53, 1.5, 4.2, 6.0], "r²SCAN+rVV10": [1.71, 1.71, -0.4, 2.6, 4.7], "optB88-vdW": [1.57, 1.57, 1.2, 3.9, 5.8], "RPBE": [0.97, 0.97, 7.5, 9.1, 10.2], "log10_prefactor": 17.7}], "iPr-amd*": [{"step": "iPr-amd* → CH3CH(CH3)NCCH3* + CH3CH(CH3)N*", "rev-vdW-DF2": [-1.0, 0.38, 9.0, 9.6, 10.0], "r²SCAN+rVV10": [-1.16, 0.38, 9.0, 9.6, 9.9], "optB88-vdW": [-1.08, 0.3, 9.9, 10.3, 10.6], "RPBE": [-0.88, 0.7, 5.6, 6.7, 7.5], "bonds_at_the_saddle": "C–N 1.96 Å", "log10_prefactor": 12.9}, {"step": "iPr-amd* → CH3CH(CH2)NC(CH3)NCH(CH3)CH3* + H*", "rev-vdW-DF2": [0.22, 1.39, -0.7, 1.6, 3.2], "r²SCAN+rVV10": [0.3, 1.4, -0.8, 1.5, 3.1], "optB88-vdW": [0.13, 1.44, -1.3, 1.1, 2.8], "RPBE": [0.27, 1.53, -2.2, 0.3, 2.1], "bonds_at_the_saddle": "C–H 1.56 Å", "log10_prefactor": 13.8}], "CH3*": [{"step": "CH3* → CH2* + H*", "rev-vdW-DF2": [-0.02, 1.47, -2.2, 0.3, 2.0], "r²SCAN+rVV10": [-0.15, 1.42, -1.6, 0.7, 2.4], "optB88-vdW": [-0.06, 1.52, -2.7, -0.1, 1.7], "RPBE": [0.11, 1.64, -4.0, -1.2, 0.8], "bonds_at_the_saddle": "C–H 1.74 Å", "log10_prefactor": 13.2}, {"step": "CH3* → CH3(g)", "rev-vdW-DF2": [2.27, 2.27, -7.6, -3.6, -0.8], "r²SCAN+rVV10": [2.11, 2.11, -5.8, -2.1, 0.4], "optB88-vdW": [2.3, 2.3, -7.8, -3.8, -1.0], "RPBE": [1.95, 1.95, -4.1, -0.8, 1.6], "log10_prefactor": 16.4}]}, "the_precursor_alone": {"about": "One dose and purge of the precursor on the clean face at 400 °C, in rev-vdW-DF2's simulation.", "gases_given_off_less_taken_up_per_nm2": {"H2(g)": 13, "CH3CCH(g)": 7.6, "C2H2(g)": 2.9, "[Cu(iPr-amd)]2(g)": -2.6, "CH3CH(CH3)NCHCH3(g)": 2.3, "C2H4(g)": 0.0063}, "left_on_each_nm2": {"N*": 8.1, "CH*": 1.0, "Al*": 0.94, "C*": 0.33, "Cu*": 0.14, "CH2C(CH2)N*": 0.088}, "one_of_its_routes": "2 CuAl2(s) + [Cu(iPr-amd)]2(g) → 4 CuAl(s) + 2 CH3CH(CH3)NCHCH3(g) + 2 CH3CCH(g) + 2 H2(g) + 2 N*", "steps": [{"step": "[Cu(iPr-amd)]2(g) → 2 Cu(iPr-amd)*", "values": "as above"}, {"step": "Cu(iPr-amd)* → Cu* + iPr-amd*", "times": "2", "values": "as above"}, {"step": "iPr-amd* → CH3CH(CH3)NCCH3* + CH3CH(CH3)N*", "times": "2", "values": "as above"}, {"step": "CH3CH(CH3)N* → CH3C(CH3)N* + H*", "times": "2", "rev-vdW-DF2": [0.84, 1.02, 3.5, 5.2, 6.4], "r²SCAN+rVV10": [0.99, 1.01, 3.6, 5.3, 6.4], "optB88-vdW": [0.78, 1.02, 3.5, 5.1, 6.3], "RPBE": [0.93, 1.08, 2.9, 4.6, 5.9], "bonds_at_the_saddle": "C–H 1.85 Å", "log10_prefactor": 14.1}, {"step": "CH3C(CH3)N* → CH3C(CH2)N* + H*", "times": "2", "rev-vdW-DF2": [0.19, 0.97, 4.6, 6.2, 7.3], "r²SCAN+rVV10": [0.13, 1.07, 3.5, 5.3, 6.5], "optB88-vdW": [0.16, 0.98, 4.5, 6.1, 7.2], "RPBE": [0.19, 0.93, 5.1, 6.5, 7.6], "bonds_at_the_saddle": "C–H 1.51 Å", "log10_prefactor": 14.7}, {"step": "CH3C(CH2)N* → CH2C(CH2)N* + H*", "times": "2", "rev-vdW-DF2": [-0.14, 1.12, 2.2, 4.0, 5.3], "r²SCAN+rVV10": [-0.02, 1.37, -0.4, 1.8, 3.4], "optB88-vdW": [-0.3, 1.01, 3.4, 4.9, 6.1], "RPBE": [-0.09, 1.13, 2.1, 3.9, 5.2], "bonds_at_the_saddle": "C–H 1.76 Å", "log10_prefactor": 13.8}, {"step": "CH2C(CH2)N* → CH2C(CH)N* + H*", "times": "2", "rev-vdW-DF2": [1.1, 1.97, -6.0, -2.6, -0.3], "r²SCAN+rVV10": [1.25, 2.06, -6.9, -3.4, -0.9], "optB88-vdW": [1.02, 1.98, -6.1, -2.7, -0.4], "RPBE": [1.09, 2.09, -7.2, -3.6, -1.1], "bonds_at_the_saddle": "C–H 1.77 Å", "log10_prefactor": 14.7}, {"step": "CH3CH(CH3)NCCH3* + H* → CH3CH(CH3)NCHCH3*", "times": "2", "rev-vdW-DF2": [-0.77, 0.34, 9.2, 9.9, 10.4], "r²SCAN+rVV10": [-0.97, 0.19, 10.8, 11.2, 11.5], "optB88-vdW": [-0.7, 0.39, 8.7, 9.5, 10.0], "RPBE": [-0.62, 0.35, 9.1, 9.8, 10.3], "bonds_at_the_saddle": "C–H 1.74 Å", "log10_prefactor": 12.9}, {"step": "CH3CH(CH3)NCHCH3* → CH3CH(CH3)NCHCH3(g)", "times": "2", "rev-vdW-DF2": [2.15, 2.15, -3.4, 0.5, 3.2], "r²SCAN+rVV10": [2.39, 2.39, -5.9, -1.6, 1.4], "optB88-vdW": [2.25, 2.25, -4.5, -0.4, 2.4], "RPBE": [0.86, 0.86, 10.4, 11.9, 12.9], "log10_prefactor": 19.4}, {"step": "CH2C(CH)N* → CH2CCH* + N*", "times": "2", "rev-vdW-DF2": [-0.63, 1.37, -0.3, 2.2, 3.9], "r²SCAN+rVV10": [-0.68, 1.49, -1.6, 1.1, 3.0], "optB88-vdW": [-0.69, 1.35, -0.1, 2.3, 4.0], "RPBE": [-0.62, 1.37, -0.3, 2.2, 3.9], "bonds_at_the_saddle": "C–N 2.07 Å", "log10_prefactor": 14.2}, {"step": "CH2CCH* + H* → CH3CCH*", "times": "2", "rev-vdW-DF2": [-0.21, 0.93, 3.4, 5.1, 6.3], "r²SCAN+rVV10": [-0.37, 0.97, 2.9, 4.7, 5.9], "optB88-vdW": [-0.11, 1.0, 2.6, 4.5, 5.8], "RPBE": [-0.32, 0.93, 3.4, 5.1, 6.3], "bonds_at_the_saddle": "C–H 1.70 Å", "log10_prefactor": 13.2}, {"step": "CH3CCH* → CH3CCH(g)", "times": "2", "rev-vdW-DF2": [2.21, 2.21, -5.9, -1.9, 0.8], "r²SCAN+rVV10": [2.45, 2.45, -8.5, -4.1, -1.0], "optB88-vdW": [2.25, 2.25, -6.3, -2.3, 0.6], "RPBE": [1.58, 1.58, 0.8, 3.6, 5.5], "log10_prefactor": 17.5}, {"step": "2 H* → H2*", "times": "2", "values": "as above"}, {"step": "H2* → H2(g)", "times": "2", "values": "as above"}, {"step": "Cu* → Cu(s)", "times": "2", "values": "as above"}, {"step": "CuAl2(s) → CuAl(s) + Al*", "times": "2", "reaction_energy_eV": {"rev-vdW-DF2": 0.12, "r²SCAN+rVV10": 0.16, "optB88-vdW": 0.06, "RPBE": 0.08}}, {"step": "Cu(s) + Al* → CuAl(s)", "times": "2", "reaction_energy_eV": {"rev-vdW-DF2": -0.51, "r²SCAN+rVV10": -0.64, "optB88-vdW": -0.46, "RPBE": -0.46}}]}, "by_thermodynamics": {"about": "Each reactant's most favourable overall reaction by itself or with the film, whatever its rate, among the calculated solids and this network's gases, by rev-vdW-DF2's free energy at 300 °C.", "[Cu(iPr-amd)]2": {"reaction": "82/3 CuAl2(s) + [Cu(iPr-amd)]2(g) → 16/3 Al4C3(s) + 88/3 CuAl(s) + 4 AlN(s) + 17 H2(g)", "electronic energy, and free energy at 200, 300 and 400 °C with each gas at 1 bar, in eV": {"rev-vdW-DF2": [-14.04, -25.14, -26.61, -28.1], "r²SCAN+rVV10": [-17.19, -28.29, -29.75, -31.24], "optB88-vdW": [-18.0, -29.1, -30.56, -32.05], "RPBE": [-6.79, -17.88, -19.35, -20.84]}, "agreement": "The functionals agree on the sign at 300 °C, where they differ by up to 11.21 eV, or 42% of its mean size."}, "AlH(CH3)2": {"reaction": "5/3 CuAl2(s) + AlH(CH3)2(g) → 2/3 Al4C3(s) + 5/3 CuAl(s) + 7/2 H2(g)", "electronic energy, and free energy at 200, 300 and 400 °C with each gas at 1 bar, in eV": {"rev-vdW-DF2": [-0.55, -1.9, -2.07, -2.25], "r²SCAN+rVV10": [-0.7, -2.04, -2.22, -2.4], "optB88-vdW": [-0.76, -2.11, -2.28, -2.46], "RPBE": [0.45, -0.9, -1.07, -1.25]}, "agreement": "The functionals agree on the sign at 300 °C, where they differ by up to 1.21 eV, or 63% of its mean size."}}, "decomposition_in_the_gas": {"method": "Single points in Gaussian bases in our DFT code, on PBE0-D3(BJ) structures, for the single steps that a search with the learned potential OrbMol-v2 found likeliest. Saddles have transition-state theory's rates, and bonds that break without one a ceiling, from rejoining at every collision. The rates are for 10 Pa of the vapour in 100 Pa of N2, and are forward ones alone, so less is lost where the products rejoin. Surfaces, chains and routes of several steps aren't counted, and can be far faster. Against 5 measured rates of silanes' and aluminium alkyls' eliminations at high pressure, the rates were off by a mean factor of 18.1 in ωB97M-V, 19.8 in PBE0-D3(BJ) and 86.0 in r²SCAN-D4. As free-energy barriers, in ωB97M-V, 8 differences between them of over 0.2 eV (0.68 on average) were 29% off, and 100% had the right sign. So ωB97M-V missed our pass mark (tenfold, with differences under 50% off and 85% right in sign). No transition metal's rate was checked, nor the slowing at low pressure. These rates aren't in the simulation.", "[Cu(iPr-amd)]2": {"fastest_at_400_°C": "Cu(iPr-amd) → CuH + CH3CH(CH3)NC(CH3)NC(CH3)CH3", "doubts": ["These are the rates of the route through single Cu(iPr-amd) alone, and neither the vapour's rate nor a ceiling on it: at 300 °C it's mostly oligomers, which may decompose far faster by themselves."], "log10 of the calculated channels' forward rate per second at 200, 300 and 400 °C": {"ωB97M-V": [-9.6, -4.2, -0.9], "PBE0-D3(BJ)": [-11.1, -5.0, -1.5], "r²SCAN-D4": [-12.3, -6.6, -3.1], "ωB97M(2)": [-13.4, -6.9, -2.8]}, "notes_on_the_results": {"doubts": ["The splitting of Cu2(iPr-amd)2 isn't counted as decomposition. In ωB97M-V, under 0.1% of the formula units in 10 Pa are single Cu(iPr-amd) at 100 °C, and under 0.1% at 400 °C. The total lacks their reactions with each other, and the oligomers' own channels."]}}, "AlH(CH3)2": {"fastest_at_400_°C": "AlH(CH3)2 → AlH(CH3) + CH3", "log10 of a ceiling on the calculated channels' forward rate per second at 200, 300 and 400 °C": {"ωB97M-V": [-20.9, -14.0, -9.5], "PBE0-D3(BJ)": [-19.9, -12.5, -7.8], "r²SCAN-D4": [-18.8, -11.5, -6.9], "ωB97M(2)": [-21.1, -13.9, -9.3], "CCSD(T)": [-20.2, -13.2, -8.7]}, "notes_on_the_results": {"doubts": ["The splitting of Al2H2(CH3)4 or Al3H3(CH3)6 isn't counted as decomposition. In ωB97M-V, under 0.1% of the formula units in 10 Pa are single AlH(CH3)2 at 100 °C, and 99.9% at 400 °C. The total lacks their reactions with each other, and the oligomers' own channels."]}}}}, "simulated_growth": {"about": "Simulated every 25 °C. Growth is the metal's atoms a nm² in the last cycle, and counts from 0.15. It's unlimited, as in chemical vapour deposition, if it's over 30 or if a dose of the precursor by itself still deposits over a quarter as much after 200 to 1,900 s of it, on the shared steps, which lack any traps or routes that this cycle's add. That deposit may then still be changing, by tenfold or more. What one reactant deposits otherwise is named at about that share, and etching is a net loss of the metal. Such rates assume an endless supply of gas. Self-limited growth needn't be saturated, since the cycle may clear the residues that stop a reactant by itself. A window is where growth is self-limited, the metal's share of the deposit is within 9 at.% of the film's, the precursor doesn't go on depositing with its residues, and no foreign solid is named. One is named only if it's favoured at the end of every dose (in unlimited growth, of the precursor's), among the elements and the incomplete set of compounds, nearly all binary, that were calculated. The face also has to hold over one atom a nm² of each of its foreign elements, even if only in whole ligands, so a solid may be favoured within a window too. Of several, the one that gains most for each of its atoms is named, though another may be more stable. All four functionals put every checked deposition from a halide, a carbonyl or RuO4 too far uphill, by about half of its enthalpy's mean size, so a lack of growth, or etching, may be false even where they agree.", "doubt": "As the precursor lands, a ligand already lets go of much of its hold on the metal, so its binding includes that, and its first barriers aren't those of the whole molecule. Whether a search finds such a form is partly chance, and can make similar precursors' binding differ by over 2 eV. The precursor's carbon has no sink in the model's main runs, so any that stays shuts the face, and limits the growth by assumption. A lack of deposition by the precursor alone, or a window's upper end, is therefore no sign that it's stable. In the other limit, if its carbon can also become graphite with no barrier, which may be too easy, the precursor alone still stops up to 650 °C in rev-vdW-DF2. Other residues, or fragments that don't reach bare C, can still shut the face, so that is no sign of stability either. Near or below the simulated amounts of CH* and N*, DFT's layers rebuild the face or react, so their saturation is unsure, and a real face may go on reacting.", "rev-vdW-DF2": {"outcomes": {"50 °C": "growth, off the film's composition, with solid AlN favoured; the co-reactant by itself, from the clean face, goes on depositing its own metal", "75 to 125 °C": "the cycles deposit an excess of the co-reactant's metal, with solid AlN favoured; the co-reactant by itself, from the clean face, goes on depositing its own metal", "150 to 175 °C": "the cycles deposit an excess of the co-reactant's metal, off the film's composition, with solid AlN favoured; the co-reactant by itself, from the clean face, goes on depositing its own metal", "200 to 300 °C": "the cycles deposit an excess of the co-reactant's metal, with solid AlN favoured; the co-reactant by itself, from the clean face, goes on depositing its own metal", "325 to 575 °C": "the cycles deposit an excess of the co-reactant's metal, off the film's composition, with solid AlN favoured; the co-reactant by itself, from the clean face, goes on depositing its own metal", "600 to 650 °C": "the cycles deposit an excess of the co-reactant's metal, off the film's composition, with solid AlN favoured; a dose converts or removes nearly all of the main solid within reach, so the amounts may depend on that assumed depth; the co-reactant by itself, from the clean face, goes on depositing its own metal"}, "°C": [100, 150, 200, 250, 300, 350, 400], "Cu in a cycle": [0.045, 1.9, 0, 0, 0, 0.5, 0.19], "Al in a cycle": [400, 11000, 110000, 620000, 2500000, 4400000, 1600000], "Cu from the precursor alone, with no sink for its carbon": [0, 0, 0, 0, 0.011, 0, 0], "Cu from the precursor alone, if its residues can form solids, and its carbon graphite, with no barrier": [0, 0, 0, 0, 0.011, 0, 0], "atoms from AlH(CH3)2 alone, in one dose after a long exposure of the clean face": [880, 13000, 110000, 620000, 2500000, 4500000, 4200000], "still_changing_in_the_last_cycle": "50 to 75 and 175 °C", "C left in broken ligands by its first dose": [13, 13, 12, 12, 12, 9.6, 1.8]}, "r²SCAN+rVV10": {"outcomes": {"50 to 175 °C": "the cycles deposit an excess of the co-reactant's metal, with solid AlN favoured; the co-reactant by itself, from the clean face, goes on depositing its own metal", "200 °C": "the cycles deposit an excess of the co-reactant's metal, off the film's composition, with solid AlN favoured; the co-reactant by itself, from the clean face, goes on depositing its own metal", "225 to 525 °C": "the cycles deposit an excess of the co-reactant's metal, with solid AlN favoured; the co-reactant by itself, from the clean face, goes on depositing its own metal", "550 to 650 °C": "the cycles deposit an excess of the co-reactant's metal, off the film's composition, with solid AlN favoured; the co-reactant by itself, from the clean face, goes on depositing its own metal"}, "°C": [100, 150, 200, 250, 300, 350, 400], "Cu in a cycle": [0, 0.0096, 0.21, 0, 0, 0, 0.016], "Al in a cycle": [300, 6000, 85000, 260000, 1900000, 5700000, 4200000], "Cu from the precursor alone, with no sink for its carbon": [0, 0, 0, 0, 0, 0.021, 0], "Cu from the precursor alone, if its residues can form solids, and its carbon graphite, with no barrier": [0, 0, 0, 0, 0, 0.022, 0], "atoms from AlH(CH3)2 alone, in one dose after a long exposure of the clean face": [900, 14000, 28000, 290000, 2000000, 5700000, 4800000], "still_changing_in_the_last_cycle": "50 to 75, 150 to 175 and 225 to 275 °C", "C left in broken ligands by its first dose": [14, 13, 13, 12, 12, 11, 7.9]}, "optB88-vdW": {"outcomes": {"50 °C": "no growth of CuAl2, with solid AlN favoured; the co-reactant by itself, from the clean face, goes on depositing its own metal", "75 °C": "growth, off the film's composition, with solid AlN favoured; the co-reactant by itself, from the clean face, goes on depositing its own metal", "100 to 125 °C": "the cycles deposit an excess of the co-reactant's metal, with solid AlN favoured; the co-reactant by itself, from the clean face, goes on depositing its own metal", "150 to 175 °C": "the cycles deposit an excess of the co-reactant's metal, off the film's composition, with solid AlN favoured; the co-reactant by itself, from the clean face, goes on depositing its own metal", "200 to 450 °C": "the cycles deposit an excess of the co-reactant's metal, with solid AlN favoured; the co-reactant by itself, from the clean face, goes on depositing its own metal", "475 to 600 °C": "the cycles deposit an excess of the co-reactant's metal, off the film's composition, with solid AlN favoured; the co-reactant by itself, from the clean face, goes on depositing its own metal", "625 to 650 °C": "the cycles deposit an excess of the co-reactant's metal, off the film's composition, with solid AlN favoured; a dose converts or removes nearly all of the main solid within reach, so the amounts may depend on that assumed depth; the co-reactant by itself, from the clean face, goes on depositing its own metal"}, "°C": [100, 150, 200, 250, 300, 350, 400], "Cu in a cycle": [0.1, 1.4, 0.0068, 0, 0, 0, 0], "Al in a cycle": [13, 360, 5300, 38000, 180000, 670000, 190000], "Cu from the precursor alone, with no sink for its carbon": [0, 0, 0, 0, 0.011, 0, 0], "Cu from the precursor alone, if its residues can form solids, and its carbon graphite, with no barrier": [0, 0, 0, 0, 0.011, 0, 0], "atoms from AlH(CH3)2 alone, in one dose after a long exposure of the clean face": [28, 500, 5300, 38000, 180000, 670000, 1500000], "still_changing_in_the_last_cycle": "75 to 100, 150 and 200 °C", "C left in broken ligands by its first dose": [13, 13, 12, 12, 11, 9.1, 1.8], "at_50_°C_where_the_cycles_give_no_growth": {"left_on_each_nm2": {"Al*": 12, "CH3CH(CH3)N*": 4.2, "AlH2(CH3)*": 4.1, "AlH(CH3)*": 2.8}, "most_limiting_step": "None was confirmed. Making Cu(iPr-amd)* → Cu* + iPr-amd* ten times faster both ways raises the growth a few cycles later from 0.015 to 0.064, the most of 9 tried that pile up no residue, but that gain fades. Over the last 20 of 200 more cycles the mean growth is 0.011 with that haste, and 0.011 without. No other step was followed so long."}}, "RPBE": {"outcomes": {"50 °C": "no growth of CuAl2, with solid AlN favoured; the co-reactant by itself, from the clean face, goes on depositing its own metal", "75 to 600 °C": "the cycles deposit an excess of the co-reactant's metal, with solid AlN favoured; the co-reactant by itself, from the clean face, goes on depositing its own metal", "625 to 650 °C": "the cycles deposit an excess of the co-reactant's metal, off the film's composition, with solid AlN favoured; the co-reactant by itself, from the clean face, goes on depositing its own metal"}, "°C": [100, 150, 200, 250, 300, 350, 400], "Cu in a cycle": [0.018, 0.081, 0, 0, 0, 0, 0.011], "Al in a cycle": [3.0, 48, 320, 810, 1100, 1200, 1700], "Cu from the precursor alone, with no sink for its carbon": [0.0096, 0, 0, 0, 0.013, 0, 0], "Cu from the precursor alone, if its residues can form solids, and its carbon graphite, with no barrier": [0.0096, 0, 0, 0, 0.013, 0, 0], "atoms from AlH(CH3)2 alone, in one dose after a long exposure of the clean face": [2.6, 48, 320, 810, 1100, 1200, 1700], "still_changing_in_the_last_cycle": "100, 175, 250 and 425 °C", "C left in broken ligands by its first dose": [12, 11, 10, 10, 9.8, 7.8, 1.6], "at_50_°C_where_the_cycles_give_no_growth": {"left_on_each_nm2": {"Al*": 8.9, "CH3CH(CH3)N*": 4.2, "AlH2(CH3)*": 1.3, "AlH(CH3)*": 0.74}, "most_limiting_step": "Cu(iPr-amd)* → Cu* + iPr-amd*, in the dose and purge of [Cu(iPr-amd)]2. Its barrier on the bare face is 0.77 eV. Made ten times faster both ways, it raises the growth a few cycles later from 0.015 to 0.14, the most of 12 tried that pile up no residue. Over the last 20 of 200 more cycles the mean growth is 0.13 with that haste, and 0.013 without. It makes a bare adatom, which real growth may not need."}}, "rev-vdW-DF2, if every adsorbate crowds every other": {"50 to 200 °C": "no growth of CuAl2, with solid AlN favoured; the co-reactant by itself, from the clean face, goes on depositing its own metal", "225 °C": "no growth of CuAl2, with solid AlN favoured", "250 °C": "the cycles deposit an excess of the co-reactant's metal, with solid AlN favoured; the co-reactant by itself, from the clean face, goes on depositing its own metal", "275 °C": "no growth of CuAl2, with solid AlN favoured; the co-reactant by itself, from the clean face, goes on depositing its own metal", "300 to 650 °C": "the cycles deposit an excess of the co-reactant's metal, with solid AlN favoured; the co-reactant by itself, from the clean face, goes on depositing its own metal"}}, "one_simulated_cycle": {"about": "Cycle 100 of rev-vdW-DF2's simulation at 50 °C, on each nm². Only the largest amounts are given.", "doses": [{"dose": "[Cu(iPr-amd)]2", "gases_given_off_less_taken_up": {"H2(g)": 0.65, "Al(iPr-amd)(CH3)2(g)": 0.27, "[Cu(iPr-amd)]2(g)": -0.14, "Al(CH3)3(g)": 0.026}, "left_after_its_purge": {"Al*": 12, "AlH2(CH3)*": 5.0, "CH3CH(CH3)N*": 4.2, "AlH(CH3)*": 1.1, "H*": 0.39}, "change_in_solids": {"CuAl2(s)": 0.26, "Al(s)": -0.18}}, {"dose": "AlH(CH3)2", "gases_given_off_less_taken_up": {"Al(CH3)3(g)": 27, "[AlH(CH3)2]2(g)": -20, "H2(g)": 20, "[AlH(CH3)2]3(g)": -0.14}, "left_after_its_purge": {"Al*": 12, "AlH2(CH3)*": 5.7, "CH3CH(CH3)N*": 4.2, "AlH(CH3)*": 1.1, "H*": 0.43}, "change_in_solids": {"Al(s)": 13}}]}, "simulated_window_up_to_400_°C": {"rev-vdW-DF2": "none", "r²SCAN+rVV10": "none", "optB88-vdW": "none", "RPBE": "none", "agreement": "No functional has one.", "rev-vdW-DF2, if every adsorbate crowds every other": "none"}}